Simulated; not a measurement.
{"formula": "Ca8NiAu2", "space_group": "C2/m", "property": "electric field gradients and quadrupole couplings", "method": {"name": "r²SCAN", "program": "our DFT code", "known_error": "These runs use's own PAW data, which differ from the ground state's."}, "notes": ["The gradients are for atoms at rest. Vzz is the tensor's principal value of largest size. A coupling is the size of eQVzz/h, for the isotope's tabulated quadrupole moment Q (Stone, IAEA, INDC(NDS)-0833, 2021). A site's number counts its element's sites in the structure's order.", "Spin–orbit coupling is left out, which can move the gradients at and beside Au. In our tests it moved some heavy elements' by next to nothing, and Bi's in Bi₂Se₃ by over half."], "caution": "Some of these results are doubtful; see the notes after them.", "values": {"sites": {"Ca1": {"Vzz_1e21_V_per_m2": 2.2, "asymmetry": 0.17, "isotope": "43Ca", "quadrupole_coupling_size_MHz": 2.17, "highest_NQR_line_MHz": 0.463}, "Ca2": {"Vzz_1e21_V_per_m2": -0.87, "asymmetry": 0.08, "isotope": "43Ca", "quadrupole_coupling_size_MHz": 0.858, "highest_NQR_line_MHz": 0.184}, "Ca3": {"Vzz_1e21_V_per_m2": 1.79, "asymmetry": 0.26, "isotope": "43Ca", "quadrupole_coupling_size_MHz": 1.76, "highest_NQR_line_MHz": 0.375}, "Ca4": {"Vzz_1e21_V_per_m2": 0.96, "asymmetry": 0.64, "isotope": "43Ca", "quadrupole_coupling_size_MHz": 0.948, "highest_NQR_line_MHz": 0.194}, "Ni": {"Vzz_1e21_V_per_m2": -2.0, "asymmetry": 0.14, "isotope": "61Ni", "quadrupole_coupling_size_MHz": 7.83, "highest_NQR_line_MHz": 3.93}, "Au": {"Vzz_1e21_V_per_m2": 12.2, "asymmetry": 0.15, "Vzz_axis": "along b", "isotope": "197Au", "quadrupole_coupling_size_MHz": 161, "highest_NQR_line_MHz": 80.7}}}, "structure": {"cell": {"a": 18.508, "b": 4.035, "c": 9.627, "beta": 98.17}, "sites": [["Ca", "4i", 0.0985, 0, 0.5665], ["Ca", "4i", 0.1558, 0, 0.9849], ["Ca", "4i", 0.2885, 0, 0.6733], ["Ca", "4i", 0.4947, 0, 0.8056], ["Ni", "2a", 0, 0, 0], ["Au", "4i", 0.3173, 0, 0.2395]], "relaxed_in": "r²SCAN", "starting_structure": "a calculated one from the Alexandria database"}, "ground_state": {"method": "r²SCAN", "program": "our DFT code", "energy_above_hull_meV_per_atom": 75, "magnetic_order": "none"}, "notes_on_the_results": {"notes": ["By Löwdin's projections in our DFT code, Au's d orbitals hold 9.68 electrons, and dxy + dx²−y² − (dxz + dyz)/2 − dz² is +0.01, with z along the axis of Vzz. These counts move charge from anions to cations, so they compare only between sites with like neighbours, and to about 0.03 electron. A positive imbalance makes Vzz more positive, but uneven p orbitals, which aren't counted, often outweigh it.", "The gradient at Au is less sure than the known error says. Those of linear gold(I) were 11 to 38% too small, and those of square-planar gold(III) up to 1.9 mm/s off, most of all where the measured one is near zero.", "The gradient at Ni is less sure than the known error says. In our repeats of gradients over 0.3 × 10²¹ V/m² that passed our other checks, our DFT code's and VASP's sizes differed by over a quarter at 17 of 48 sites of Ni, against 4% of the sites of most other elements.", "At Ca1, Ca2, Ca3, Ca4 and Ni, a coarser mesh of k-points may change the gradient by up to a quarter, or by 0.04 × 10²¹ V/m² where it is small."]}, "run_times": {"this_property": ["Our DFT code, r²SCAN single point with electric field gradients (11 atoms, 576 k-points): 3.4 min on 4 vCPUs (Intel Xeon).", "Our DFT code, r²SCAN single point with electric field gradients on a coarser k-mesh as a check (11 atoms, 240 k-points): 81 s on 4 vCPUs (Intel Xeon).", "Our DFT code, r²SCAN single point (11 atoms, 240 k-points): 16 s on 16 vCPUs (Intel Xeon).", "Together these used 23 vCPU-minutes."]}}